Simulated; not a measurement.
{"formula": "KN5", "space_group": "Pnma", "property": "large polarons", "method": {"name": "r²SCAN, by Fröhlich's model and Feynman's solution of it, from the band masses, the Born charges and the vibrations at Γ", "program": "dft", "known_error": "In our tests on six simple semiconductors and halides, the electrons' coupling lay within 20% of the value that follows from measurements in five (listed by Devreese, arXiv:cond-mat/0004497) and was half of it in CuCl (whose measured phonon we took from memory), and holes, edges of d or f bands and compounds of Pb, Bi or Po weren't tested."}, "notes": ["Masses are in electron masses, at the polar phonons' energy from each band edge, and α is the Fröhlich coupling. The model leaves out short-range forces, which can trap a carrier whatever its α.", "Here k is in the reciprocal vectors of the cell that is given.", "The remaining notes are on the crystal's structure and ground state.", "One of its competing phases is an azide, and r²SCAN makes azides too stable beside N₂. So an azide can seem stable though the real one would release energy by giving off N₂.", "The gap in r²SCAN is typically 20 to 30% too narrow, by our tests."], "structure": {"cell": {"a": 7.902, "b": 6.351, "c": 7.333}, "sites": [["K", "4c", 0.0684, 0.25, 0.1545], ["N", "4c", 0.2254, 0.25, 0.5251], ["N", "8d", 0.0935, 0.1462, 0.7622], ["N", "8d", 0.1752, 0.0818, 0.6162]], "relaxed_in": "r²SCAN", "starting_structure": "a measured one from the Crystallography Open Database"}, "values": {"electron_frohlich_coupling": null, "electron_polaron_binding_meV": null, "electron_polaron_mass_m_e": null, "hole_frohlich_coupling": null, "hole_polaron_binding_meV": null, "hole_polaron_mass_m_e": null, "mean_longitudinal_polar_phonon_meV": 22}, "ground_state": {"method": "r²SCAN", "program": "dft", "energy_above_hull_meV_per_atom": 125, "magnetic_order": "none"}, "notes_on_the_results": {"notes": ["ε∞ is 2.23 and ε₀ is 4.15, and 1/ε∞ − 1/ε₀, as a mean over directions, is 0.207. The longitudinal polar modes that screen most lie between 18 and 24 meV.", "Electrons, at the zone-boundary point k = (0, 0.5, 0.5): the conductivity mass is 6.8, and α uses ⟨√m⟩² = 7.4, over 2 bands. Summed over the polar modes, α is 14.05, and with a mean phonon of 22 meV the length √(ħ/2mω) is 4.8 Å. The polaron is bound by 520 meV, and its mass is 6700. With the band's anisotropy, the coupling is taken to add to the polaron's mass as α = 15.69 would in a round band. The bands' mixing, which is left out, would make the polaron heavier. By direction and band, the masses run from about 4.5 to 23 or more, so one mass stands for them only roughly. The polaron's binding and mass are unsure, since so strongly coupled a carrier may well trap itself and hop, which a large polaron's model doesn't describe. None of these numbers for the electrons counts as a value, since in r²SCAN another valley at a point near k = (0.39, 0, 0), or a flat stretch of the band, lies within 0.05 eV of their edge, and the model leaves that out.", "Holes, at Γ: the conductivity mass is 4.1, and α uses ⟨√m⟩² = 4.3. Summed over the polar modes, α is 10.92, and with a mean phonon of 22 meV the length √(ħ/2mω) is 6.4 Å. The polaron is bound by 338 meV, and its mass is 980. The polaron's binding and mass are unsure, since so strongly coupled a carrier may well trap itself and hop, which a large polaron's model doesn't describe. None of these numbers for the holes counts as a value, since in r²SCAN another valley at a point near k = (0, 0.5, 0.5), or a flat stretch of the band, lies within 0.05 eV of their edge, and the model leaves that out."]}, "run_times": {"this_property": ["r²SCAN DFPT Γ-point phonons, permittivity and Born charges with their ground state (24 atoms, 36 k-points, further k-points of its own for the field's response): 30 s on 16 vCPUs (AMD EPYC).", "r²SCAN single point with band energies, 2 runs (24 atoms, 36 k-points, bands at 56 k-points): 10 to 13 s each on 16 vCPUs (AMD EPYC).", "r²SCAN single point with band energies, 6 runs (24 atoms, 36 k-points): from 11 s (bands at 5 k-points) to 14 s (bands at 14 k-points) on 4 vCPUs (AMD EPYC), summing to 73 s.", "Together these used 19 vCPU-minutes."]}}